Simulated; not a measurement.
{"formula": "ZnSiAsP", "space_group": "I2_12_12_1", "property": "point defect", "of": {"defect": "Nb on Si's site"}, "method": {"name": "HSE06 supercell at one k-point, with the atoms held where r²SCAN left them after a search in PBEsol, and corrected for its size", "program": "VASP 6.6.1, with our DFT code for the band gap and the permittivities, and pydefect 0.10.1 for the correction"}, "notes": ["Where Nb has a partly filled d or f shell, its levels are less sure, since its structures and spins come from semilocal functionals, and a hybrid too can misplace such a shell.", "Each charge's spin was chosen at a k-point that splits degenerate levels, and in PBEsol unless another came close there, so a higher one may be the true one. Only the nearest neighbours are listed, so longer bonds may be left out.", "The remaining notes are on the crystal's structure and ground state.", "The gap in r²SCAN is typically 20 to 30% too narrow, by our tests."], "structure": {"cell": {"a": 5.471, "b": 5.509, "c": 10.694}, "sites": [["Zn", "4c", 0, 0.25, 0.1175], ["Si", "4c", 0, 0.25, 0.6213], ["As", "4a", 0.26, 0, 0.25], ["P", "4b", 0.25, 0.5197, 0]], "relaxed_in": "r²SCAN", "starting_structure": "a calculated one from the Materials Project"}, "values": {"host_band_gap_eV": 1.81, "stable_charges": [1, 0, -1], "transition_levels": [{"charges": "+1/0", "above_valence_band_eV": 0.5, "below_conduction_band_eV": 1.32}, {"charges": "0/-1", "above_valence_band_eV": 1.35, "below_conduction_band_eV": 0.46}]}, "ground_state": {"method": "r²SCAN", "program": "our DFT code", "energy_above_hull_meV_per_atom": 8, "magnetic_order": "none"}, "notes_on_the_results": {"notes": ["Charges from +1 to −3 were calculated, in a supercell of 48 atoms whose images lie 10.2 Å apart. There, at one mean-value k-point, away from Γ, VASP relaxed 20 defect structures with PBEsol, and then, with r²SCAN, the best at each charge that the defect held. A relaxation stops, often at its first step in the second functional, once it is predicted to gain under 4 meV more in the first or 8 meV in the second, and that gain is counted. One that runs out of steps may have up to 50 meV left. The size correction (after Kumagai and Oba) uses a static permittivity of 11.9.", "VASP then ran HSE06 on three of the defect's structures and on the perfect cell, with the atoms held. Those are the states that were stable in r²SCAN or might become so, with any other spin that lay lowest in PBEsol but that neither of the two could hold, and the hybrid hasn't tested any other charge. The valence-band top is the perfect cell's highest level, moved by r²SCAN's step from its k-point to the true top, and the gap of 1.8 eV is HSE06's by our DFT code.", "As the Fermi level rises through the gap, the defect's charge goes from +1 to 0, then −1. (+1/0) lies 0.50 eV above the valence-band top and 1.32 eV below the conduction-band bottom. (0/−1) lies 1.35 eV above the valence-band top and 0.46 eV below the conduction-band bottom.", "Counting from the valence-band top, the study from r²SCAN's energies, in the same gap, has (+1/0) at 0.63 eV; (0/−1) at 1.38 eV.", "At a charge of +1, it has 2 P at 2.41 Å and 2 As at 2.47 Å, where Si had 2 P at 2.27 Å and 2 As at 2.35 Å. At a charge of 0, with one unpaired electron and 84% of the atoms' spin on one Nb, it has 2 P at 2.42 Å and 2 As at 2.50 Å, where Si had 2 P at 2.27 Å and 2 As at 2.35 Å. At a charge of −1, with two unpaired electrons and 85% of the atoms' spin on one Nb, it has 2 P at 2.43 Å and 2 As at 2.50 Å, where Si had 2 P at 2.27 Å and 2 As at 2.35 Å."], "on_the_method": {"known_error": "Twenty donors' levels were 0.13 eV from measured ones on average, but the eight deeper than 0.1 eV were 0.3 off and the worst 1.2."}}, "run_times": {"this_property": ["Our DFT code, r²SCAN single point (8 atoms, 72 k-points): 11 s on 4 vCPUs (Intel Xeon Platinum 8259CL).", "Our DFT code, HSE06 single point with band energies (8 atoms, 5×5×5 k-mesh, bands at 3 k-points): 69 s on 16 vCPUs (AMD EPYC).", "Our DFT code, r²SCAN single point with band energies (8 atoms, 128 k-points, bands at 4 k-points): 10 s on 4 vCPUs (AMD EPYC).", "Our DFT code, r²SCAN DFPT Γ-point phonons, permittivity and Born charges with their ground state (8 atoms, 128 k-points, 432-point k-mesh for the density and further k-points of its own for the field's response): 43 s on 16 vCPUs (AMD EPYC).", "pydefect, finite-size charge corrections, 26 runs: 2 to 3 s each on 4 vCPUs, summing to 55 s.", "Its runs, timed or not, include those on the perfect crystal, and the semilocal search for the defect's structures."]}}